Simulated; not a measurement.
{"formula": "AgPSe", "space_group": "Pnma", "property": "lattice thermal conductivity", "of": {"temperature_K": 300}, "method": {"name": "harmonic phonons by finite displacements in r²SCAN", "program": "Our DFT code for the forces and phonopy 4.13 for the interpolation, with our own scripts for the force constants and sums", "known_error": "In our tests of r²SCAN, 11 of 136 crystals with a measured structure had an imaginary mode, and in 7 crystals whose lowest mode was at 20i to 73i cm⁻¹, VASP's lay within 9 cm⁻¹ of it."}, "notes": ["The electrons are smeared by 0.15 eV, which weakens any anomaly that comes from the Fermi surface.", "In a metal an imaginary mode can depend on the functional: in our test on a compound without moments, one of about 70i cm⁻¹ in r²SCAN was a real 75 in PBEsol.", "The k-points can move a metal's low modes far: in our tests a denser mesh raised one by half in one metal, and made a large imaginary one real in another.", "Wavevectors q are in the reciprocal axes of the conventional cell.", "The remaining notes are on the crystal's structure and ground state.", "r²SCAN puts Cu's and Ag's filled d levels too high, so such a compound's gap is typically 0.6 to 1.1 eV too narrow, and can close."], "caution": "Some of these results are doubtful; see the notes after them.", "structure": {"cell": {"a": 12.416, "b": 3.653, "c": 6.034}, "sites": [["Ag", "4c", 0.1395, 0.25, 0.0974], ["P", "4c", 0.003, 0.25, 0.38], ["Se", "4c", 0.3391, 0.25, 0.274]], "relaxed_in": "r²SCAN", "starting_structure": "a calculated one from the Alexandria database"}, "values": {"conductivity_W_per_m_K": null}, "ground_state": {"method": "r²SCAN", "program": "our DFT code", "energy_above_hull_meV_per_atom": 62, "magnetic_order": "none"}, "notes_on_the_results": {"notes": ["No conductivity was calculated, since the Boltzmann equation needs every phonon to be real.", "The imaginary modes weren't calculated again with more k-points, although too few can make one where the bands are steep.", "There are imaginary modes at 4 of the 8 wavevectors that were calculated. The lowest calculated mode is 55i cm⁻¹ at q = (0, 0, 1/2). It has 38% of its kinetic energy on P, 36% on Se and 26% on Ag, and moves the atoms mostly along b. P moves furthest. So the crystal, as calculated, would distort at 0 K, unless zero-point motion prevents it. Heat can make such a structure stable, which harmonic phonons can't show."]}, "run_times": {"this_property": ["Our DFT code, r²SCAN single point (12 atoms, 240 k-points): 40 s on 4 vCPUs (AMD EPYC).", "Our DFT code, r²SCAN single point, 50 runs: from 23 s (12 atoms, 240 k-points) to 87 s (24 atoms, 120 k-points) on 16 vCPUs (AMD EPYC), summing to 51 min.", "phonopy, phonon spectrum and thermal properties from given force constants (12 atoms): 1 s on 4 vCPUs (Intel Xeon).", "phonopy, phonon density of states from given force constants (12 atoms): 1 s on 4 vCPUs (Intel Xeon).", "Together these used 14 vCPU-hours."]}}